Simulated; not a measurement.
{"formula": "Ta3GeB2", "space_group": "P6_3/mmc", "property": "Bader charges", "method": {"name": "r²SCAN, with Bader's analysis of the density", "program": "our DFT code", "known_error": "In our tests on over 100 crystals, our DFT code's and VASP's mean charges of an element differed by 0.01 e in the median, and by about 0.3 e at most, in perchlorates, where our DFT code's match a calculation with all the electrons."}, "notes": ["Sites are numbered by element in the order of the structure's list, and are given only where an element's atoms differ by 0.05 e or more.", "A Bader charge is not an oxidation state: in a salt it's usually smaller, and in an alloy it also counts how the atoms share the space.", "Our own script averages the atoms' charges, and gives any maximum of the density on a bond between two like atoms of a non-metal or metalloid to those atoms.", "Electrons between the atoms, as in an electride, count as an atom's unless the density has a maximum there.", "The values leave out spin–orbit coupling."], "structure": {"cell": {"a": 3.268, "c": 17.914}, "sites": [["Ta", "2a", 0, 0, 0], ["Ta", "4f", "1/3", "2/3", 0.141], ["Ge", "2b", 0, 0, 0.25], ["B", "4f", "1/3", "2/3", 0.5743]], "relaxed_in": "r²SCAN", "starting_structure": "a calculated one from the Open Quantum Materials Database"}, "values": {"mean_charges_e": {"Ta": 1.41, "Ge": -0.89, "B": -1.67}, "charges_of_unlike_sites_e": {"Ta1": 1.57, "Ta2": 1.33}, "mean_basin_volumes_Å3": {"Ta": 13.1, "Ge": 19.4, "B": 12.0}}, "ground_state": {"method": "r²SCAN", "program": "our DFT code", "energy_above_hull_meV_per_atom": 91, "magnetic_order": "none"}, "run_times": {"this_property": ["Our DFT code, r²SCAN single point with Bader charges (12 atoms, 675 k-points): 31 s on 4 vCPUs (AMD EPYC)."]}}